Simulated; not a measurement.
{"formula": "AlN", "space_group": "P6_3mc", "property": "point defect", "of": {"defect": "Be on Al's site", "site": ["Al", "2b", "1/3", "2/3", 0.2489]}, "method": {"name": "r²SCAN supercell at one k-point, searched from several starting structures in PBEsol, corrected for its size, and set against HSE06's band edges", "program": "VASP 6.6.1, with our DFT code for the band edges and the permittivity, and pydefect 0.10.1 for the correction", "known_error": "Twenty-four acceptors' levels were 0.26 eV from measured ones on average, and mostly too deep, and localised holes were up to 0.8 eV too deep; formation energies were 0.5 eV off for Schottky and Frenkel pairs, nearly all in halides, and a like calculation of neutral oxygen vacancies was 0.8 eV off."}, "notes": ["Aligned by the mean electrostatic potential, HSE06's valence-band top lies 0.67 eV below r²SCAN's, and its conduction-band bottom 0.02 eV below r²SCAN's, whose gap is 4.66 eV with the supercell's settings. Unless it is said below, a deep level stays put while those edges move, so its depth changes by that edge's shift.", "The remaining notes are on the crystal's structure and ground state.", "A crystal with this formula and space group has been made, but this one began from another, predicted structure, and needn't have the same arrangement of atoms.", "The gap in r²SCAN is typically 20 to 30% too narrow, by our tests."], "caution": "Some of these results are doubtful; see the notes after them.", "structure": {"cell": {"a": 3.097, "c": 10.034}, "sites": [["Al", "2a", 0, 0, 0], ["Al", "2b", "1/3", "2/3", 0.2489], ["N", "2a", 0, 0, 0.3105], ["N", "2b", "1/3", "2/3", 0.0605]], "relaxed_in": "r²SCAN", "starting_structure": "a calculated one from the Open Quantum Materials Database"}, "values": {"host_band_gap_eV": 5.31, "stable_charges": [0, -1], "further_charges_may_be_stable": true, "transition_levels": [{"charges": "0/-1", "above_valence_band_eV": 1.44, "below_conduction_band_eV": 3.87, "kind": "hole localised at the defect"}], "formation_energy_with_fermi_level_at_valence_band_top_eV": {"+3": 2.71, "+2": 3.0, "+1": 3.29, "0": 2.42, "-1": 3.86}, "formation_energy_with_fermi_level_in_mid_gap_eV": 1.21, "growth_for_these_energies": {"favours_the_defect": "most", "chemical_potentials_from_elements_at_0_K_eV": {"Be": -1.34, "Al": -2.21}, "in_equilibrium_with": ["N₂ gas at 1000 K and 1 bar", "solid Be₃N₂ from the Materials Project"]}, "unpaired_electrons": {"0": 1, "-1": 0}, "capture_of_a_carrier": {"charge_before": 0, "captures": "electron", "zero_phonon_line_eV": 3.86, "relaxation_energy_eV": 1.14, "mean_phonon_energy_meV": 66, "huang_rhys_factor": 17.1, "classical_barrier_to_nonradiative_capture_eV": 1.64, "emission_peak_if_radiative_eV": 2.73, "emission_width_at_300_K_eV": 0.7}}, "ground_state": {"method": "r²SCAN", "program": "our DFT code", "energy_above_hull_meV_per_atom": 13, "magnetic_order": "none"}, "notes_on_the_results": {"notes": ["Charges from +3 to −1 were calculated, in a supercell of 96 atoms whose images lie 10.0 Å apart. There, at one mean-value k-point, away from Γ, VASP relaxed 21 defect structures with PBEsol, and then, with r²SCAN, the best at each charge that the defect held. A relaxation stops, often at its first step in the second functional, once it is predicted to gain under 4 meV more in the first or 8 meV in the second, and that gain is counted. One that runs out of steps may have up to 50 meV left. The size correction (after Kumagai and Oba) uses a static permittivity of 7.9 to 8.5 by axis. Of two sites it is on the one that is lowest at a charge of −1, by 0.08 eV in PBEsol. Its other charges were started only there, and on another site its levels may differ.", "At the level (0/−1) the hole is localised on a single N (one with 3 Al and 1 Be neighbours). Its energy is taken from the orbital that it empties, in the distorted cell with that orbital filled, since r²SCAN would spread it out, and moves with the valence-band top from r²SCAN to HSE06. It isn't known whether the defect can turn positive, since no starting structure put a second hole into the first one's distortion.", "At a charge of −1, it has 4 N at 1.83 Å, where Al had 4 N at 1.89 Å. At a charge of 0 the defect has the localised hole. 69% of its orbital is on one N. The N's bond to Be, of 1.82 Å, lengthens by 0.60 Å, and its 3 bonds to Al, of 1.87 Å, lengthen by 0.02 Å. The N moves 0.31 Å relative to those neighbours.", "At a charge of 0 the defect can capture an electron from the conduction-band bottom, which frees 3.86 eV. The atoms then move, by 1.7 amu^½ Å in mass-weighted distance, and give 1.14 eV to phonons, so the emission peaks at 2.73 eV. Of that relaxation, 0.21 eV is the correction for the cell's size, mostly for the ions' polarisation beyond it. The motion and its forces are only those within the cell. By the forces that set off that motion, the phonons' mean energy is 66 meV, and so the Huang–Rhys factor is 17. That makes the band 0.65 eV wide at half its height in the cold, and 0.70 eV at 300 K. The two states' parabolas cross 1.6 eV up, which is the classical barrier to capture without light. Any error in HSE06's gap passes into these energies. Stiff modes rule the phonons' mean energy, so the Huang–Rhys factor is a lower bound. In our tests in GaN, this method's emission peaks were 0.15 to 0.9 eV too low.", "N₂ is taken as no richer than at 1000 K and 1 bar, and all else is at 0 K. With the Fermi level less than 1.45 eV below the conduction-band bottom its energy is below zero, so it would form until it had pushed the Fermi level back.", "The size correction reaches 1.7 eV, so the energy at a charge of +3 is less sure. Only the nearest neighbours are listed, so longer bonds may be left out. HSE06 often makes so wide a gap too narrow, by a few tenths of an eV or, in the widest, by over 2 eV, so levels may lie further from one edge or both than is given, and one just inside the true gap may be missed. The edges' error also passes into the formation energies of charged states, and of those with a shallow or localised carrier.", "The remaining notes are on the crystal's structure and ground state.", "The crystal lies 13 meV per atom above another structure of this formula, a measured one (COD 9008860) in space group P6_3mc too but with its atoms arranged differently."]}, "run_times": {"this_property": ["Our DFT code, r²SCAN single point (8 atoms, 192 k-points): 7 s on 4 vCPUs (AMD EPYC).", "Our DFT code, HSE06 single point (8 atoms, 72 k-points): 8 s on 16 vCPUs (AMD EPYC).", "Our DFT code, r²SCAN single point with band energies (8 atoms, 300 k-points, bands at 4 k-points): 7 s on 4 vCPUs (AMD EPYC).", "Our DFT code, r²SCAN DFPT Γ-point phonons, permittivity and Born charges with their ground state (8 atoms, 192 k-points, further k-points of its own for the field's response): 11 s on 16 vCPUs (AMD EPYC).", "pydefect, finite-size charge corrections, 27 runs: 2 to 4 s each on 4 vCPUs (AMD EPYC), summing to 66 s.", "Its runs, timed or not, include those on the perfect crystal, and any on an element, but not those behind its hull of competing phases."]}}